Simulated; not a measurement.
{"property": "hyperfine couplings of a paramagnetic defect, as ESR and ENDOR would see them", "host": "α-Al₂O₃", "formula": "Al2O3", "defect": "an interstitial Al", "symbol": "Al_i", "charge": -2, "spin_S": "1/2", "method": "Every coupling is calculated by DFT, and not measured, in the plane-wave PAW program VASP 6.6.1 (a patched build), with the tensors as in Szász, Hornos, Marsman and Gali (Phys. Rev. B 88, 075202). Each is under its method's name: the screened hybrid HSE06; DD-PBE0, an unscreened hybrid with a share of 1/ε∞ = 0.322 of exact exchange (with ε∞ from r²SCAN in our DFT code); the meta-GGA r²SCAN; or the GGA PBEsol. With less exact exchange a trapped carrier tends to spread further. The cell has 190 sites, on r²SCAN's lattice from our DFT code, with the Γ point alone, a cutoff of 400 eV and the PAW files Al_GW and O. The starting structure and the spin came from an earlier search over sites, shapes and spins, in r²SCAN and HSE06 in our DFT code. HSE06 relaxed it at that spin, aiming at forces under 0.05 eV/Å. Each method was then made self-consistent at that one structure and spin, from HSE06's orbitals. The contact term includes VASP's perturbative term for the core's polarisation at O, which VASP finds with a GGA's potential in every method. It leaves out the frozen core's polarisation at Al. The calculation is scalar-relativistic, with no spin–orbit coupling, and so has no g shift and no orbital term. It has no vibrations either. Nuclear spins, moments and abundances are from EasySpin's table, after Stone (IAEA INDC(NDS)-0658 and 0650).", "lab_check": "For nuclei other than transition-metal guests' own, the method passed its check against 73 measured couplings of 45 centres: HSE06's median error in a coupling's size was 7%, with 65 within 30%. DD-PBE0's was 7%, r²SCAN's 10% and PBEsol's 19%. HSE06's median error in 16 measured quadrupole couplings' sizes was 8%, and 58 of 71 centres had the point group of their source's model. Signs weren't checked, and many of the measured values were read from abstracts or from others' tables. Another 8 measured centres have no finished calculation.", "known_error": "In tests in HSE06 on a few centres, the largest coupling of the atom with the most spin changed by up to 7% in a cell twice as large (5 centres, in SiC, AlN, Si₃N₄ and HfO₂), by up to 3% with a higher cutoff and finer grids (9 centres), and by under 1% when relaxed further (10). In the first two of those tests, weaker couplings changed by up to 11% and 6%. All of those were at the Γ point. For five more centres in smaller cells of InGaZnO₄, In₂O₃ and ZnO, three of them at a mean-value point, the higher cutoff and finer grids changed none by over 4%. In narrower gaps the spin reaches further, and the errors are larger: for Se⁺ in Si, in PBEsol, 512 sites on a mesh changed the nearest Si's coupling by about 20%, and a weaker one by over a factor of two. Each PAW file was tested on a few small radicals or free ions, against all-electron X2C in PySCF in the same functional, with the coupling's operator by our own code. Each isotope below has VASP's error in a for the worst test with s-like spin, and for the worst with pure p or d spin, whose a comes from polarisation alone, where there was such a test. Those errors are percentages of the all-electron HSE06 value, and a positive one lies on the side away from zero. With p or d spin, much of r²SCAN's and PBEsol's difference from HSE06 in a is this error in the core's treatment, so b and the atoms' spins compare the functionals more fairly. The field gradients weren't tested in that way. Quadrupole couplings of B, Zn, Ga, Ge and In may be somewhat off. Searching 47 defects again, with three times the random moves, found a state that was over 0.1 eV lower at 5 of their 154 stable charges (3%), all in oxides.", "definitions": "Couplings are for H = S·A·I, with the state's whole spin S, and include the sign of the isotope's magnetic moment. The isotropic part a is the contact term. The axial part b is half of the dipolar principal value of largest size, so an axial tensor has a + 2b along its axis and a − b across it. At g = 2, 28.0 MHz splits a line by 1 mT. Vzz is the electric field gradient's principal value of largest size, and η is |Vxx − Vyy|/|Vzz|. In the methods other than HSE06, b and Vzz are from the principal values whose axes lie nearest to HSE06's. An atom's spin is the net spin, in electrons, of all the space that is nearer to it than to any other atom, so a vacancy's is shared among its neighbours. The parts by angular momentum are those within its PAW sphere, which misses much of a diffuse orbital and can take in some of a neighbour's. Places are in Å from the defect's middle. They and the axes are in the Cartesian frame of the primitive cell below. A small v is a vacancy.", "notes": ["The search left doubts about this state, such as whether the rearranged host holds its carrier as much as the defect does, or whether it's the lowest.", "The quadrupole coupling of Al may be somewhat too small, through its PAW file."], "structure_in_HSE06": {"in_words": "One Al lies between the sites, with 3 O at 1.80 Å and 1 Al at 2.25 Å. One Al lies between the sites, with 3 O at 1.89 Å and 2 Al at 2.41 to 2.42 Å. A 6-fold site of Al is empty, 1.25 Å from the Al and 1.18 Å from the Al. Those two atoms are 2.42 Å apart. Of the host's other atoms, these have drawn apart: O–Al from 1.97 to 2.93 Å, Al–O from 1.97 to 2.93 Å and Al–O from 1.97 to 2.93 Å. A host's atom between the sites, with an empty site beside it, has sometimes just swung aside, with its bonds whole.", "atoms_as_element_x_y_z_spin": ["Al 0.00 0.00 -1.22 0.31", "Al 0.00 0.00 1.20 0.33", "O -1.80 0.05 -1.15 0.05", "O 0.95 1.53 -1.15 0.05", "O 0.85 -1.58 -1.16 0.05", "O 1.87 -0.13 0.96 0.05", "O -1.05 -1.55 0.96 0.05", "O -0.82 1.68 0.96 0.05", "Al 0.00 0.00 -3.47 0.01", "Al 0.00 0.00 3.61 0.01"]}, "spin_on_all_atoms_by_element": {"HSE06": {"Al": 0.67, "O": 0.33}, "DD-PBE0": {"Al": 0.67, "O": 0.33}, "r²SCAN": {"Al": 0.67, "O": 0.33}, "PBEsol": {"Al": 0.65, "O": 0.35}}, "isotopes": {"²⁷Al": {"I": "5/2", "γ/2π_MHz/T": 11.103, "Q_barn": 0.1466, "natural_abundance_percent": 100.0, "tests_on_radicals": {"with s-like spin": {"all_electron_a_in_HSE06_MHz": 640, "VASP's_error_percent": {"HSE06": -1, "r²SCAN": -5, "PBEsol": 0}}, "with pure p spin": {"all_electron_a_in_HSE06_MHz": -118, "VASP's_error_percent": {"HSE06": 4, "r²SCAN": 11, "PBEsol": -4}}, "VASP's_error_in_b_in_HSE06_percent": 0}}, "¹⁷O": {"I": "5/2", "γ/2π_MHz/T": -5.774, "Q_barn": -0.0256, "natural_abundance_percent": 0.038, "tests_on_radicals": {"with s-like spin": {"all_electron_a_in_HSE06_MHz": -275, "VASP's_error_percent": {"HSE06": 3, "r²SCAN": 15, "PBEsol": 6}}, "with pure p spin": {"all_electron_a_in_HSE06_MHz": -58.8, "VASP's_error_percent": {"HSE06": 5, "r²SCAN": 69, "PBEsol": 19}}, "VASP's_error_in_b_in_HSE06_percent": 2}}}, "about_the_shells": "No symmetry was imposed on the runs. The approximate point group has those of the crystal's operations that keep the nearby atoms within 0.07 Å (0.2 Å in a flexible network, if its bonds match), and the main spins and their couplings within 15%, in HSE06 or on a mesh if one was run. Spins and tensors are averaged over it, since the supercell and its k-point often have less symmetry than the defect. Where they split like nuclei by more than that, the group found is too low. A shell is the nuclei of one element that lie about as far from the defect's middle and whose principal values match within about 5% of the largest, by symmetry or by chance. Its values are their mean, and its place, neighbours and axis are those of one of them. Only the defect's own atoms, those with the most spin and the most strongly coupled are given, and none that lies nearly as close to the defect's image in the next cell. The values are for one frozen structure, whose spin can be gathered on fewer atoms than ESR finds. A real centre that hops or tunnels between like distortions shows their average, and one on another of the host's sites may differ.", "approximate_point_group": "C3", "shells": [{"nucleus": "²⁷Al", "count": 1, "role": "the defect's own and the one with the most spin in HSE06", "place_Å": "0.00 0.00 1.20", "neighbours": "3 O at 1.89 Å", "spin_on_each_atom": {"HSE06": 0.326, "DD-PBE0": 0.328, "r²SCAN": 0.328, "PBEsol": 0.314}, "spin_in_its_sphere_in_HSE06": {"s": 0.049, "p": 0.115, "d": 0.024}, "isotropic_a_MHz": {"HSE06": 435, "DD-PBE0": 452, "r²SCAN": 445, "PBEsol": 390}, "axial_b_MHz": {"HSE06": 48.9, "DD-PBE0": 48.7, "r²SCAN": 48.7, "PBEsol": 49.3}, "principal_values_in_HSE06_MHz": [533, 387, 387], "axis_of_b_in_HSE06": "0.00 0.00 1.00", "quadrupole_coupling_eQVzz/h_MHz": {"HSE06": -30.9, "DD-PBE0": -31.8, "r²SCAN": -31.3, "PBEsol": -27.0}, "η_in_HSE06": 0.0}, {"nucleus": "²⁷Al", "count": 1, "role": "the defect's own", "place_Å": "0.00 0.00 -1.22", "from_the_nearest_atom_with_the_most_spin_Å": 2.42, "neighbours": "3 O at 1.80 Å and 1 Al at 2.25 Å", "spin_on_each_atom": {"HSE06": 0.311, "DD-PBE0": 0.314, "r²SCAN": 0.313, "PBEsol": 0.297}, "spin_in_its_sphere_in_HSE06": {"s": 0.047, "p": 0.102, "d": 0.028}, "isotropic_a_MHz": {"HSE06": 419, "DD-PBE0": 428, "r²SCAN": 424, "PBEsol": 387}, "axial_b_MHz": {"HSE06": 43.4, "DD-PBE0": 43.4, "r²SCAN": 43.5, "PBEsol": 43.2}, "principal_values_in_HSE06_MHz": [506, 375, 375], "axis_of_b_in_HSE06": "0.00 0.00 1.00", "quadrupole_coupling_eQVzz/h_MHz": {"HSE06": -24.9, "DD-PBE0": -25.5, "r²SCAN": -25.3, "PBEsol": -22.1}, "η_in_HSE06": 0.0}, {"nucleus": "¹⁷O", "count": 3, "place_Å": "-0.82 1.68 0.96", "from_the_nearest_atom_with_the_most_spin_Å": 1.89, "neighbours": "4 Al at 1.85 to 1.94 Å", "spin_on_each_atom": {"HSE06": 0.053, "DD-PBE0": 0.054, "r²SCAN": 0.053, "PBEsol": 0.053}, "spin_in_its_sphere_in_HSE06": {"s": 0.005, "p": 0.031}, "isotropic_a_MHz": {"HSE06": -47.5, "DD-PBE0": -49.3, "r²SCAN": -50.5, "PBEsol": -41.0}, "core's_part_of_a_in_HSE06_MHz": 4.94, "axial_b_MHz": {"HSE06": -7.19, "DD-PBE0": -7.31, "r²SCAN": -7.36, "PBEsol": -6.7}, "principal_values_in_HSE06_MHz": [-61.8, -40.4, -40.1], "axis_of_b_in_HSE06": "-0.36 0.77 0.53", "quadrupole_coupling_eQVzz/h_MHz": {"HSE06": -2.35, "DD-PBE0": -2.37, "r²SCAN": -2.27, "PBEsol": -2.17}, "η_in_HSE06": 0.32}, {"nucleus": "²⁷Al", "count": 1, "place_Å": "0.00 0.00 3.61", "from_the_nearest_atom_with_the_most_spin_Å": 2.41, "neighbours": "6 O at 2.00 to 2.14 Å", "spin_on_each_atom": {"HSE06": 0.015, "DD-PBE0": 0.013, "r²SCAN": 0.014, "PBEsol": 0.022}, "spin_in_its_sphere_in_HSE06": {"s": 0.006, "p": 0.003, "d": 0.001}, "isotropic_a_MHz": {"HSE06": 53.8, "DD-PBE0": 48.6, "r²SCAN": 45.9, "PBEsol": 79.0}, "axial_b_MHz": {"HSE06": 1.76, "DD-PBE0": 1.63, "r²SCAN": 1.72, "PBEsol": 2.3}, "principal_values_in_HSE06_MHz": [57.3, 52.0, 52.0], "axis_of_b_in_HSE06": "0.00 0.00 1.00", "quadrupole_coupling_eQVzz/h_MHz": {"HSE06": -13.5, "DD-PBE0": -14.1, "r²SCAN": -13.5, "PBEsol": -11.1}, "η_in_HSE06": 0.0}, {"nucleus": "¹⁷O", "count": 3, "place_Å": "-1.80 0.05 -1.15", "from_the_nearest_atom_with_the_most_spin_Å": 2.96, "neighbours": "3 Al at 1.75 to 1.80 Å", "spin_on_each_atom": {"HSE06": 0.049, "DD-PBE0": 0.049, "r²SCAN": 0.049, "PBEsol": 0.05}, "spin_in_its_sphere_in_HSE06": {"s": 0.005, "p": 0.03}, "isotropic_a_MHz": {"HSE06": -40.9, "DD-PBE0": -42.3, "r²SCAN": -43.5, "PBEsol": -35.1}, "core's_part_of_a_in_HSE06_MHz": 4.93, "axial_b_MHz": {"HSE06": -7.06, "DD-PBE0": -7.11, "r²SCAN": -7.22, "PBEsol": -6.82}, "principal_values_in_HSE06_MHz": [-55.1, -34.0, -33.7], "axis_of_b_in_HSE06": "0.75 0.05 0.66", "quadrupole_coupling_eQVzz/h_MHz": {"HSE06": -3.51, "DD-PBE0": -3.54, "r²SCAN": -3.37, "PBEsol": -3.22}, "η_in_HSE06": 0.9}, {"nucleus": "²⁷Al", "count": 1, "place_Å": "0.00 0.00 -3.47", "from_the_nearest_atom_with_the_most_spin_Å": 4.67, "neighbours": "3 O at 1.81 Å and 1 Al at 2.25 Å", "spin_on_each_atom": {"HSE06": 0.006, "DD-PBE0": 0.005, "r²SCAN": 0.005, "PBEsol": 0.01}, "spin_in_its_sphere_in_HSE06": {"s": 0.002, "p": 0.002}, "isotropic_a_MHz": {"HSE06": 15.2, "DD-PBE0": 12.9, "r²SCAN": 13.8, "PBEsol": 29.3}, "axial_b_MHz": {"HSE06": 1.17, "DD-PBE0": 1.09, "r²SCAN": 1.17, "PBEsol": 1.62}, "principal_values_in_HSE06_MHz": [17.6, 14.0, 14.0], "axis_of_b_in_HSE06": "0.00 0.00 1.00", "quadrupole_coupling_eQVzz/h_MHz": {"HSE06": -10.1, "DD-PBE0": -11.0, "r²SCAN": -10.4, "PBEsol": -6.64}, "η_in_HSE06": 0.0}, {"nucleus": "¹⁷O", "count": 3, "place_Å": "1.06 1.63 3.14", "from_the_nearest_atom_with_the_most_spin_Å": 2.75, "neighbours": "4 Al at 1.83 to 2.00 Å", "spin_on_each_atom": {"HSE06": 0.003, "DD-PBE0": 0.003, "r²SCAN": 0.003, "PBEsol": 0.006}, "spin_in_its_sphere_in_HSE06": {"p": 0.002}, "isotropic_a_MHz": {"HSE06": -2.48, "DD-PBE0": -2.23, "r²SCAN": -2.39, "PBEsol": -4.2}, "core's_part_of_a_in_HSE06_MHz": 0.41, "axial_b_MHz": {"HSE06": -0.62, "DD-PBE0": -0.54, "r²SCAN": -0.62, "PBEsol": -1.01}, "principal_values_in_HSE06_MHz": [-3.72, -1.97, -1.77], "axis_of_b_in_HSE06": "0.50 0.82 0.26", "quadrupole_coupling_eQVzz/h_MHz": {"HSE06": 3.25, "DD-PBE0": 3.33, "r²SCAN": 3.09, "PBEsol": 2.83}, "η_in_HSE06": 0.48}, {"nucleus": "¹⁷O", "count": 3, "place_Å": "-1.68 2.66 3.08", "from_the_nearest_atom_with_the_most_spin_Å": 3.67, "neighbours": "4 Al at 1.82 to 2.00 Å", "spin_on_each_atom": {"HSE06": 0.002, "DD-PBE0": 0.002, "r²SCAN": 0.002, "PBEsol": 0.002}, "spin_in_its_sphere_in_HSE06": {"p": 0.001}, "isotropic_a_MHz": {"HSE06": -1.68, "DD-PBE0": -1.65, "r²SCAN": -1.93, "PBEsol": -1.74}, "core's_part_of_a_in_HSE06_MHz": 0.14, "axial_b_MHz": {"HSE06": -0.28, "DD-PBE0": -0.28, "r²SCAN": -0.31, "PBEsol": -0.3}, "principal_values_in_HSE06_MHz": [-2.25, -1.45, -1.34], "axis_of_b_in_HSE06": "-0.23 0.27 0.94", "quadrupole_coupling_eQVzz/h_MHz": {"HSE06": 2.22, "DD-PBE0": 2.22, "r²SCAN": 2.12, "PBEsol": 2.08}, "η_in_HSE06": 0.28}], "agreement_between_methods": {"about": "Each is against HSE06. The overlap is 1 − Σ|s − s′|/Σ(|s| + |s′|) over all atoms, and is 1 where their spins are the same. The counts and the mean are over the shells above that have a principal value of 5 MHz or more in HSE06, and the mean is of the changes' sizes, in the principal value whose axis lies nearest to that of HSE06's largest.", "DD-PBE0": {"overlap_of_the_atoms'_spins": 0.99, "shells_with_the_same_sign_of_a": "6 of 6", "same_strongest_shell": true, "mean_change_in_the_largest_principal_value_percent": 6}, "r²SCAN": {"overlap_of_the_atoms'_spins": 0.99, "shells_with_the_same_sign_of_a": "6 of 6", "same_strongest_shell": true, "mean_change_in_the_largest_principal_value_percent": 6}, "PBEsol": {"overlap_of_the_atoms'_spins": 0.97, "shells_with_the_same_sign_of_a": "6 of 6", "same_strongest_shell": true, "mean_change_in_the_largest_principal_value_percent": 28}}, "host_crystal": {"space_group": "R-3c", "primitive_cell_Å": ["-4.7596 0.0000 0.0000", "2.3798 -4.1219 0.0000", "-2.3798 1.3740 4.3321"], "supercell_matrix": [[-2, -3, -1], [0, 2, -1], [3, 0, -1]], "nearest_image_Å": 12.7}, "run_times": ["a rough start in PBEsol or PBEsol+U, an HSE06 relaxation, and the couplings in HSE06 and then in the three other methods, in VASP (191 atoms): 3,817 s on 16 vCPUs (AMD EPYC)."]}